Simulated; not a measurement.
{"formula": "Be4Si2O7(OH)2", "space_group": "Cmc2_1", "property": "spin–orbit splittings at the band edges", "method": {"name": "r²SCAN with spin–orbit coupling", "program": "dft", "known_error": "In our tests on 11 semiconductors with no atom heavier than tellurium, r²SCAN's split-off energies were typically 5% under the measured ones (in Carrier and Wei, arXiv:cond-mat/0403409), while its gaps are usually too narrow, and its spin splittings have had only one test against measurement (Sakano et al., arXiv:1205.3005)."}, "notes": ["The bands, and so the gap, were made self-consistent with spin–orbit coupling, with no atom moved.", "Coordinates of k are in the reciprocal axes of the conventional cell.", "The remaining notes are on the crystal's structure and ground state.", "The gap in r²SCAN is typically 20 to 30% too narrow, by our tests."], "values": {"r²SCAN_gap_without_the_coupling_eV": 6.62, "r²SCAN_gap_with_the_coupling_eV": 6.62, "valence_top_at": "near k = (0.5, 0, 0.42)", "conduction_bottom_at": "Γ", "valence_spin_splitting_meV": 1, "conduction_spin_splitting_meV": 0, "conduction_spin_splitting_coefficient_α_eV_Å": "under 0.05"}, "structure": {"cell": {"a": 8.703, "b": 15.224, "c": 4.564}, "sites": [["Be", "8b", 0.1723, 0.0528, 0], ["Be", "8b", 0.1737, 0.2797, 0.4949], ["H", "4a", 0, 0.1336, 0.7932], ["H", "4a", 0, 0.1997, 0.2804], ["Si", "8b", 0.1749, 0.3859, 0.9966], ["O", "4a", 0, 0.089, 0.9438], ["O", "4a", 0, 0.2439, 0.433], ["O", "4a", 0, 0.4159, 0.9345], ["O", "8b", 0.2065, 0.2905, 0.8448], ["O", "8b", 0.2085, 0.0429, 0.3499], ["O", "8b", 0.2098, 0.3757, 0.345]], "relaxed_in": "r²SCAN", "starting_structure": "a measured one from the Crystallography Open Database"}, "ground_state": {"method": "r²SCAN", "program": "dft", "energy_above_hull_meV_per_atom": 0, "magnetic_order": "none"}, "notes_on_the_results": {"notes": ["Without the coupling, neither edge is a threefold level that lies clear of the other bands, so no split-off energy is given.", "Spins at the valence edge: the band's two branches lie within 1 meV of each other. The edge is a valley away from the k-points at which time reversal makes them meet, so it has no linear coefficient.", "Spins at the conduction edge: the band's two branches lie within 1 meV of each other. Near Γ they have no splitting that is linear in k, or one with a coefficient under 0.05 eV Å."]}, "run_times": {"this_property": ["r²SCAN+SOC single point with band energies (34 atoms, 32 k-points, with a search for the band edges over many further k-points): 75 s on 16 vCPUs (AMD EPYC)."]}}